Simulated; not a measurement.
{"formula": "Ca2CuO2Br2", "space_group": "I4/mmm", "property": "band gap and magnetic moments under pressure", "method": {"name": "r²SCAN+rVV10, from cells of slightly less and more volume with the shape and atoms relaxed, at 0 K", "program": "dft", "known_error": "In our tests of r²SCAN on nine mostly stiff crystals without moments, the gap's dE/d ln V was on average 1.0 eV from the measured one and its dE/dP 7 meV per GPa, though a soft crystal's error per GPa can be many times that, and those tests say nothing of a magnet's slopes."}, "notes": ["Its molecules, chains or layers are only weakly bound to one another, so the modulus, and any slope per GPa, is rough.", "The remaining notes are on the crystal's structure and ground state.", "Without a U, the gap in r²SCAN+rVV10 of a compound with moments on an open d shell can be several times too narrow.", "r²SCAN+rVV10 can choose the wrong magnetic order, or give one to a crystal that really has none."], "caution": "Some of these results are doubtful; see the notes after them.", "structure": {"cell": {"a": 3.844, "c": 17.205}, "sites": [["Ca", "4e", 0, 0, 0.4102], ["Cu", "2a", 0, 0, 0], ["O", "4c", 0, 0.5, 0], ["Br", "4e", 0, 0, 0.1715]], "relaxed_in": "r²SCAN+rVV10", "starting_structure": "a measured one from the Crystallography Open Database"}, "values": {"gap_slope_with_pressure_meV_per_GPa": 3.3, "gap_slope_with_log_volume_eV": -0.09, "least_direct_gap_slope_with_log_volume_eV": 0.37, "log_moment_slope_with_log_volume": 0.06, "hydrostatic_bulk_modulus_GPa": 28.4}, "ground_state": {"method": "r²SCAN+rVV10", "program": "dft", "energy_above_hull_meV_per_atom": 0, "band_gap_eV": 0.71, "magnetic_order": "antiferromagnetic"}, "notes_on_the_results": {"notes": ["With 2% less and more volume (steps of 0.02 in ln V), and the shape and atoms relaxed, in the same magnetic order, the pressure changes by +0.61 and −0.52 GPa, which is a bulk modulus of 28.4 GPa. Each 1% of volume changes a by 0.05% and c by 0.90%.", "The r²SCAN+rVV10 gap changes by +2 meV when squeezed and by −2 meV when stretched, so dE/d ln V is −0.09 eV and dE/dP is 3.3 meV per GPa.", "The least direct gap changes by −8 meV when squeezed and by +7 meV when stretched, so its dE/d ln V is 0.37 eV and its dE/dP is −13.0 meV per GPa.", "The integral of the spin density's size, which is 0.10 μB per atom, changes by −0.14% when squeezed and by +0.12% when stretched, so d ln m/d ln V is 0.06.", "A slope of under 1 eV in the volume is within the method's error, so even its sign is unsure."]}, "run_times": {"this_property": ["r²SCAN+rVV10 relaxation in a fixed cell, 6 runs (14 atoms, 200 k-points, spin-polarised): from 17 s (2 steps) to 26 s (4 steps) on 16 vCPUs (AMD EPYC), summing to 2.1 min.", "r²SCAN+rVV10 single point with band energies, 3 runs (14 atoms, 200 k-points, bands at 35 k-points, spin-polarised): 18 to 19 s each on 16 vCPUs (AMD EPYC), summing to 55 s.", "Together these used 49 vCPU-minutes."]}}